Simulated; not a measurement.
{"formula": "Y6AsP2S3", "space_group": "C2/m", "property": "optical response and colour of a metal", "method": {"name": "r²SCAN", "program": "dft", "known_error": "In our tests on 21 metals, its reflectance near 633 nm missed the measured one by 4 percentage points in the median, but by 19 to 28 in copper, TiN and AuAl₂, and in an earlier test by 38 in VN."}, "notes": ["The spectrum is that of independent particles, without local fields or spin–orbit coupling. The free electrons' damping isn't calculated, but taken as 0.1 eV. The transitions between bands are smeared by 0.1 eV, and their lifetimes, which would smooth peaks and dips, are left out.", "A reflectance is a flat surface's at normal incidence, and the colour is that of its mirror reflection in daylight. They and ε are means over polarisations. The film is free-standing and has that mean ε, and the sunlight is AM1.5G. The sphere is far smaller than the wavelength, and a value for a range is a mean over photon energy. The dip is the lowest clear local minimum from 390 to 750 nm, and its place is only rough.", "The lowest plasmon is taken as the first energy at which ε₁ rises through zero with an ε₂ under 2, or under 5 if that zero is sharp. The strongest peak of energy loss can lie far higher."], "structure": {"cell": {"a": 17.364, "b": 3.983, "c": 7.967, "beta": 103.14}, "sites": [["Y", "4i", 0.1676, 0, 0.0915], ["Y", "4i", 0.169, 0, 0.5784], ["Y", "4i", 0.4975, 0, 0.7473], ["As", "2a", 0, 0, 0], ["P", "4i", 0.3331, 0, 0.6662], ["S", "2c", 0, 0, 0.5], ["S", "4i", 0.334, 0, 0.1665]], "relaxed_in": "r²SCAN", "starting_structure": "a calculated one from the Alexandria database"}, "values": {"unscreened_plasma_energy_of_free_electrons_eV": 4.71, "least_unscreened_plasma_energy_over_polarisations_eV": 4.4, "polarisation_of_plasmon_and_onset": "in the direction in which the crystal conducts best", "lowest_plasmon_eV": 1.82, "interband_onset_eV": null, "width_of_clear_window_above_plasmon_eV": 0.35, "reflectance_percent": {"450 nm": 23, "550 nm": 15, "633 nm": 3, "650 nm": 3}, "permittivity_at_633_nm": {"ε1": 1.6, "ε2": 0.72}, "dip_in_reflectance": {"wavelength_nm": 640, "reflectance_percent": 3}, "interband_ε2": {"0.5 eV": 9.1, "0.75 eV": 4.1, "1 eV": 1.8, "1.25 eV": 0.96, "1.5 eV": 0.58, "2 eV": 0.45, "3 eV": 5.1, "5 eV": 7.3}, "colour_CIELAB": {"L*": 43, "a*": -11, "b*": -20, "C*": 23}, "sunlight_absorbed_by_an_opaque_piece_percent": 48, "daylight_through_a_10_nm_film_percent": 81, "width_of_hyperbolic_range_eV": 0.0, "absorption_of_a_small_sphere_in_water_um2_per_um3": {"400 to 700 nm": 8.5, "700 to 1350 nm": 32}, "mean_interband_ε2_from_800_to_2500_nm": 2.7}, "ground_state": {"method": "r²SCAN", "program": "dft", "energy_above_hull_meV_per_atom": 4, "magnetic_order": "none"}, "notes_on_the_results": {"notes": ["The free electrons' plasma energy is 4.71 eV (4.9 at 6° from a, 4.8 along b and 4.4 nearly perpendicular to the ab plane). The plasmon is given for light polarised in the direction in which the crystal conducts best. With the transitions between bands, the lowest plasmon lies at 1.82 eV, where that polarisation's ε₁ rises through zero and ε₂, with the free electrons' part, is 0.82.", "Up to 8 eV, the mean ε₂ of the transitions between bands has a local peak of 7.8 at 6.6 eV. For light polarised in the direction in which the crystal conducts best, the ε₂ of the transitions between bands is already over 1 at 0.3 eV, the lowest energy that is looked at, so no onset is given. But it falls under 1 higher up. Counting only energies below 5 eV, it stays there longest from 1.27 eV, and that stretch ends at 2.17 eV. It stays under 1 from the plasmon up to 2.17 eV, which is a clear window of 0.35 eV.", "Between 0.5 and 5 eV, a small sphere of it in water absorbs with its most prominent peak at 1.57 eV, where its cross-section for each volume is 162 μm² per μm³ and ε is −3.5 + 0.85i. The sphere's plasmon needs ε₁ near −3.5 and a small ε₂.", "From 6.81 eV to 7.61 eV, ε₁ is negative for one polarisation and positive for another. But to count as hyperbolic it has to be larger in size than ε₂ in both, and no such range is 0.05 eV wide. Within that stretch it comes nearest at 7.33 eV, where ε is −0.96 + 7.0i at 48° from a and 1.0 + 7.2i at 35° from c."]}, "run_times": {"this_property": ["r²SCAN single point with independent-particle optics (12 atoms, 240 k-points, 106 empty bands, k·p interpolation between the k-points): 39 min on 16 vCPUs (AMD EPYC)."]}}